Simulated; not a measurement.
{"formula": "Y2ScN3", "space_group": "P-3m1", "property": "point defect", "of": {"defect": "interstitial Sc"}, "method": {"name": "r²SCAN supercell at one k-point, searched from several starting structures in PBEsol, relaxed in VASP, given its energies by single points in our DFT code, corrected for its size, and set against HSE06's band edges", "program": "VASP 6.6.1 for the supercells' structures, with our DFT code for their energies, our DFT code for the band edges and the permittivity, and pydefect 0.10.1 for the correction", "known_error": "This sort of defect wasn't checked systematically, but donors' levels deeper than 0.1 eV were 0.4 eV from measured ones on average, and anion vacancies' 0.6 eV; formation energies were 0.5 eV off for Schottky and Frenkel pairs, nearly all in halides, and a like calculation of neutral oxygen vacancies was 0.8 eV off. All those tests but the oxygen vacancies' had VASP's energies for the supercells, and not our DFT code's. The cells weren't relaxed again in our DFT code, which would usually change the energies only slightly."}, "notes": ["Charges from +3 to +1 were calculated, in a supercell of 54 atoms whose images lie 10.1 Å apart. There, at one mean-value k-point, away from Γ, VASP relaxed six defect structures with PBEsol, and then, with r²SCAN, the best at each charge that the defect held. A relaxation stops, often at its first step in the second functional, once it is predicted to gain under 4 meV more in the first or 8 meV in the second, and that gain is counted. One that runs out of steps may have up to 50 meV left. The size correction (after Kumagai and Oba) uses a static permittivity of 67 to 70 by axis.", "Only its likeliest places were calculated, so a lower one may have been missed. Only the nearest neighbours are listed, so longer bonds may be left out."], "caution": "Some of these results are doubtful; see the notes after them.", "values": {"host_band_gap_eV": 0.99, "stable_charges": [3, 2, 1, 0], "further_charges_may_be_stable": true, "transition_levels": [{"charges": "+3/+2", "above_valence_band_eV": 0.98, "below_conduction_band_eV": 0.01, "kind": "shallow donor"}, {"charges": "+2/+1", "above_valence_band_eV": 0.99, "below_conduction_band_eV": 0.0, "kind": "shallow donor"}, {"charges": "+1/0", "above_valence_band_eV": 0.99, "below_conduction_band_eV": 0.0, "kind": "shallow donor"}], "formation_energy_with_fermi_level_at_valence_band_top_eV": {"+3": 0.29, "+2": 1.27, "+1": 2.26, "0": 3.25}, "formation_energy_with_fermi_level_in_mid_gap_eV": 1.78, "growth_for_these_energies": {"favours_the_defect": "most", "chemical_potentials_from_elements_at_0_K_eV": {"Sc": -0.44}, "in_equilibrium_with": ["the phases into which the crystal would decompose, in its place", "elemental Y", "solid ScN from the Materials Project", "solid YN from the Materials Project"]}, "opposite_growth": {"chemical_potentials_from_elements_at_0_K_eV": {"Sc": -3.33}, "in_equilibrium_with": ["the phases into which the crystal would decompose, in its place", "N₂ gas at 1000 K and 1 bar", "solid ScN from the Materials Project"], "adds_to_formation_energy_eV": 2.89}}, "structure": {"cell": {"a": 3.373, "c": 8.256}, "sites": [["Y", "2d", "1/3", "2/3", 0.3266], ["Sc", "1a", 0, 0, 0], ["N", "1b", 0, 0, 0.5], ["N", "2d", "1/3", "2/3", 0.8458]], "relaxed_in": "r²SCAN", "starting_structure": "a calculated one from the Open Quantum Materials Database"}, "ground_state": {"method": "r²SCAN", "program": "our DFT code", "energy_above_hull_meV_per_atom": 51, "magnetic_order": "none"}, "notes_on_the_results": {"notes": ["Aligned by the mean electrostatic potential, HSE06's valence-band top lies 0.45 eV below r²SCAN's, and its conduction-band bottom 0.07 eV above r²SCAN's, whose gap is 0.46 eV with the supercell's settings. Unless it is said below, a deep level stays put while those edges move, so its depth changes by that edge's shift.", "The formation energies and levels are from single points in our DFT code with r²SCAN, at the same k-point, on the structures that VASP relaxed: the perfect cell's and the defect's at a charge of +3. The elements' energies are our DFT code's too, as the chemical potentials are. The structures, the spins, the orbitals that decide which states count and the band masses are VASP's. So are r²SCAN's own gap and band edges above.", "The level (+3/+2) is shallow: no deeper state of its electron was found by a search that began in PBEsol, and a hydrogen-like model with a calculated band mass of 0.24 free-electron masses binds it by under 0.01 eV. The level (+2/+1) is shallow: no deeper state of its electron was found by a search that began in PBEsol, and a hydrogen-like model with a calculated band mass of 0.24 free-electron masses binds it by under 0.01 eV. The level (+1/0) is shallow: no supercell had that charge, and a hydrogen-like model with a calculated band mass of 0.24 free-electron masses binds it by under 0.01 eV.", "At a charge of +3, it has 4 N at 1.96 to 2.06 Å.", "These energies put the crystal 51 meV per atom above its competing phases of other formulas, so it is taken as level with them, which narrows the chemical potentials' range or fixes them. From its element at 0 K, whatever else that would form, it costs 0.44 eV less.", "Where Sc has a partly filled d or f shell, its levels are less sure, since r²SCAN misplaces such a shell. No run was made at a charge of 0, so a deeper state there isn't ruled out. No run was made at a negative charge, since the search stops where PBEsol shows no level of the defect's own for more electrons, so such a state isn't ruled out.", "N₂ is taken as no richer than at 1000 K and 1 bar, and all else is at 0 K. No growth is in equilibrium with so unstable a crystal. Its own atoms' chemical potentials are on average 0.05 eV higher than those that are used, and one element's may be many times that, which would shift the formation energies, but not the levels.", "The remaining notes are on the crystal's structure and ground state.", "In r²SCAN, a gap as narrow as this crystal's is often half the real one, or less."]}, "run_times": {"this_property": ["Our DFT code, r²SCAN single point, 3 runs: from 4 s (6 atoms, 144 k-points) to 34 s (55 atoms, 1 k-point, charged cell) on 4 vCPUs (Intel Xeon), summing to 63 s.", "Our DFT code, HSE06 single point with band energies (6 atoms, 243 k-points, bands at 1 k-point): 21 s on 16 vCPUs (AMD EPYC).", "Our DFT code, r²SCAN single point with band energies (6 atoms, 243 k-points, bands at 4 k-points): 7 s on 4 vCPUs (Intel Xeon Platinum 8488C).", "Our DFT code, r²SCAN DFPT Γ-point phonons, permittivity and Born charges with their ground state (6 atoms, 243 k-points, 1,125-point k-mesh for the density and further k-points of its own for the field's response): 87 s on 4 vCPUs (AMD EPYC 9R45).", "pydefect, finite-size charge corrections, 7 runs: 1 to 3 s each on 4 vCPUs, summing to 14 s.", "Its runs, timed or not, include those on the perfect crystal, and any on an element, but not those behind its hull of competing phases."]}}